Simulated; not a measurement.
{"formula": "Sr2RhAuIn4", "space_group": "Amm2", "property": "Bader charges", "method": {"name": "r²SCAN, with Bader's analysis of the density", "program": "our DFT code", "known_error": "In our tests on over 100 crystals, our DFT code's and VASP's mean charges of an element differed by 0.01 e in the median, and by about 0.3 e at most, in perchlorates, where our DFT code's match a calculation with all the electrons."}, "notes": ["A Bader charge is not an oxidation state: in a salt it's usually smaller, and in an alloy it also counts how the atoms share the space.", "Our own script averages the atoms' charges, and gives any maximum of the density on a bond between two like atoms of a non-metal or metalloid to those atoms.", "Electrons between the atoms, as in an electride, count as an atom's unless the density has a maximum there.", "The values leave out spin–orbit coupling."], "values": {"mean_charges_e": {"Sr": 1.36, "Rh": -1.17, "Au": -1.33, "In": -0.06}, "mean_basin_volumes_Å3": {"Sr": 19.8, "Rh": 25.0, "Au": 28.4, "In": 26.7}}, "structure": {"cell": {"a": 7.982, "b": 4.512, "c": 11.101}, "sites": [["Sr", "2a", 0, 0, 0], ["Sr", "2b", 0.5, 0, 0.1197], ["Rh", "2a", 0, 0, 0.2756], ["Au", "2b", 0.5, 0, 0.8361], ["In", "4c", 0.1884, 0, 0.7116], ["In", "4c", 0.2954, 0, 0.4057]], "relaxed_in": "r²SCAN", "starting_structure": "a calculated one from the Open Quantum Materials Database"}, "ground_state": {"method": "r²SCAN", "program": "our DFT code", "energy_above_hull_meV_per_atom": 17, "magnetic_order": "none"}, "run_times": {"this_property": ["Our DFT code, r²SCAN single point with Bader charges (8 atoms, 480 k-points): 39 s on 4 vCPUs (AMD EPYC)."]}}